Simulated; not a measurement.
{"subject": "Segregation of Cl to the coincidence interface of Ru(0001) with O-terminated α-quartz SiO2(0001)", "series": ["Guests at the coincidence interface of Ru(0001) with O-terminated α-quartz SiO2(0001), in which the guest changes", "Cl at the interfaces of Ru (hcp), in which the other material or the faces that meet changes"], "method": "Plane-wave PAW r²SCAN, at a cutoff of 540 eV, with no spin–orbit coupling, zero-point energy or entropy. The periodic cell has 159 sites and one guest for every 0.82 nm² of the interface, 9.8 Å from its images. Its size is fixed, and its second interface, whose atoms are held, is 14.3 Å away across the Ru. The learned potential PET-MAD proposed forms at the interface from 100 starts. r²SCAN relaxed 6 of those forms, mostly the likeliest to be lowest. The perfect crystal, in a cell of 96 sites, was searched likewise. The starts had the guest both on sites and in holes, and an atom that it replaces goes to the perfect crystal. A guest beside a vacancy wasn't tried, and a large one may lie lower there. Nor was it tried on the sites of the SiO2 or inside that, where it may lie lower. Relaxations ran to 0.015 eV/Å, looser than the program's default, on 6 k-points with a Gaussian smearing of 0.25 eV. Each energy is a single point on 31 k-points, at a smearing of 0.15 eV, with a search for lower electronic states, extrapolated to no smearing. In those the program solves a few k-points and interpolates to the rest, which isn't its default, and the search's trials take a coarser mesh. The other cells' meshes are about as dense. The other methods are such single points on r²SCAN's lowest structures, scaled to their own volume of Ru: PBEsol (510 eV, lengths × 0.9954) and RPBE (510 eV, lengths × 1.0116). Neighbours are an element's atoms up to 1.25 times as far as its nearest. A segregation energy is a form's energy less that of the guest's lowest form in the perfect crystal, so a negative one means that the interface binds it. Whether the guest would dissolve or precipitate isn't tested.", "known_errors": "In our tests on 6 cases at interfaces, twice the area moved the lowest segregation energy by 0.04 eV on average (8% of the mean size, and at most 0.11 eV), and the change in the work of separation by 0.07 eV on average (8% of the mean size, and at most 0.18 eV). Harder searches on other potentials found a form over 0.05 eV lower, in the bulk or at the interface, in none of 20 random cases, and on the faces in 4 of 20. None of those tests had a compound wire or SiO2. ", "lab_check": "Too few measurements could be compared to pass or fail our segregation energies at interfaces. Against the only one, a loosely measured enthalpy at Al's interface with Al₂O₃, r²SCAN bound the guest too weakly, by 57% of the measured size.", "clean_interface": {"method": "r²SCAN", "surface_cells_of_wire_and_partner": [13, 4], "angle_between_their_shortest_lattice_vectors_deg": 13.9, "wire_strain_percent": 0, "partner_principal_strains_percent": [-0.9, -0.9], "wire_thickness_A": 14.3, "partner_thickness_A": 11.2, "wire_atoms_in_a_full_layer": 13, "wire_atoms_added_at_the_interface": 0, "wires_outer_layers": [{"atoms": 13, "spacing_from_the_partners_first_layer_A": 1.63}], "pairs_across_the_interface": {"Ru-O": {"shortest_A": 1.97, "within_2.54_A": {"pairs_per_nm2": 19.4, "mean_A": 2.16}}, "Ru-Si": {"shortest_A": 2.73, "within_3.08_A": {"pairs_per_nm2": 4.9, "mean_A": 2.97}}}, "work_of_parting_one_layer_within_the_wire_J_m2": 5.56, "bonds_that_the_partners_bare_face_formed_A": {"O-O": [1.61, 1.61, 1.61, 1.61]}, "found_by": "learned potentials' searches over translations and the number of the wire's atoms, with the lowest forms relaxed in r²SCAN. The orientation and termination were chosen, and the interface was kept sharp."}, "doubts": ["Some of these results are doubtful; see the notes after them."], "in_the_perfect_crystal": [{"form": "in place of Ru", "r²SCAN": {"site_without_the_guest": {"neighbours": "12 Ru at a mean 2.67 Å", "Voronoi_volume_A3": 13.5}, "guest_off_that_site_A": 0.53, "guest_to_neighbours_A": {"Ru": [2.31, 2.31, 2.31, 2.82, 2.82, 2.82, 2.82, 2.83, 2.83]}, "guest_Voronoi_volume_A3": 14.2, "largest_move_of_the_host_A": 0.08, "guest_Bader_charge_e": -0.48}}], "at_the_interface": [{"form": "interstitial, 0.8 Å from the plane, towards the SiO2", "such_places_per_nm2": 1.21, "r²SCAN": {"nearest_site_of_the_clean_cell_A": 1.91, "guest_to_neighbours_A": {"Ru": [2.26, 2.34, 2.36], "O": [2.51, 2.8, 2.89, 2.9, 3.05], "Si": [3.06, 3.17, 3.2, 3.66]}, "guest_Voronoi_volume_A3": 15.9, "largest_move_of_the_host_A": 1.23, "guest_Bader_charge_e": -0.37, "segregation_energy_eV": -3.91}}, {"form": "interstitial, 0.9 Å from the plane, towards the SiO2", "such_places_per_nm2": 1.21, "r²SCAN": {"nearest_site_of_the_clean_cell_A": 1.95, "guest_to_neighbours_A": {"Ru": [2.31, 2.32, 2.5], "O": [2.6, 2.8, 2.91, 3.05, 3.11, 3.15], "Si": [2.91, 3.21, 3.64]}, "guest_Voronoi_volume_A3": 16.9, "largest_move_of_the_host_A": 0.91, "guest_Bader_charge_e": -0.4, "segregation_energy_eV": -3.69}}, {"form": "interstitial, 0.9 Å from the plane, towards the SiO2", "such_places_per_nm2": 1.21, "r²SCAN": {"nearest_site_of_the_clean_cell_A": 1.93, "guest_to_neighbours_A": {"Ru": [2.31, 2.42, 2.47], "O": [2.65, 2.7, 2.84, 2.91, 2.97, 3.21, 3.3], "Si": [3.0, 3.15, 3.29, 3.48]}, "guest_Voronoi_volume_A3": 16.2, "largest_move_of_the_host_A": 1.1, "guest_Bader_charge_e": -0.4, "segregation_energy_eV": -3.69}}, {"form": "in place of Ru, 0.2 Å from the plane, towards the SiO2", "such_places_per_nm2": 1.21, "r²SCAN": {"site_without_the_guest": {"neighbours": "2 O at a mean 2.36 Å and 9 Ru at a mean 2.67 Å", "Voronoi_volume_A3": 13.7}, "guest_off_that_site_A": 1.36, "guest_to_neighbours_A": {"Ru": [2.33, 2.39], "O": [2.73, 2.88, 2.96, 2.99, 3.12, 3.17], "Si": [3.14, 3.39, 3.6]}, "guest_Voronoi_volume_A3": 18.1, "largest_move_of_the_host_A": 0.9, "guest_Bader_charge_e": -0.43, "segregation_energy_eV": -3.67}}, {"form": "in place of Ru, on the plane (the roomiest site)", "such_places_per_nm2": 1.21, "r²SCAN": {"site_without_the_guest": {"neighbours": "9 Ru at a mean 2.65 Å and 3 O at a mean 2.99 Å", "Voronoi_volume_A3": 15.0}, "guest_off_that_site_A": 0.98, "guest_to_neighbours_A": {"Ru": [2.39, 2.44, 2.81, 2.9, 2.96], "O": [2.78, 2.96, 2.99, 3.0, 3.05, 3.26, 3.27], "Si": [3.1, 3.39]}, "guest_Voronoi_volume_A3": 16.9, "largest_move_of_the_host_A": 0.24, "guest_Bader_charge_e": -0.47, "segregation_energy_eV": -3.66}}, {"form": "in place of Ru, on the plane", "such_places_per_nm2": 1.21, "r²SCAN": {"site_without_the_guest": {"neighbours": "1 O at a mean 2.11 Å and 9 Ru at a mean 2.65 Å", "Voronoi_volume_A3": 14.0}, "guest_off_that_site_A": 1.24, "guest_to_neighbours_A": {"Ru": [2.33, 2.45, 2.75], "O": [2.85, 2.86, 2.87, 3.04, 3.05, 3.1, 3.22, 3.25], "Si": [2.96, 3.29, 3.65]}, "guest_Voronoi_volume_A3": 17.0, "largest_move_of_the_host_A": 0.76, "guest_Bader_charge_e": -0.46, "segregation_energy_eV": -3.53}}], "lowest_form": {"segregation_energy_eV": {"r²SCAN": -3.91, "PBEsol": -3.79, "RPBE": -3.4}, "agreement": "The methods agree on the sign. In r²SCAN, PBEsol and RPBE the interface binds the guest. They span 0.51 eV, or 13% of the largest."}, "cohesion": {"method": "The cell is parted between its two materials by 13 Å of vacuum, with a dipole correction, and relaxed. The change in the work of separation is the guest's energy on the faces less that in its lowest form at the interface (Rice and Wang's measure), so a positive one strengthens it and a negative one embrittles it. This is ideal brittle parting, with no plasticity, and it matters only as far as the guest gathers there. r²SCAN relaxed 2 of the potential's forms on the faces. The two materials stay joined at the cell's second interface.", "lab_check": "This sort missed its lab check, of the sign of a guest's effect on adhesion. With the guest in the lowest form that counted on either face, r²SCAN (in some cases r²SCAN+rVV10) had the right sign in 12 of 13 cases where it lowers a measured adhesion, and in 6 of 11 where it raises one (3 of 11 before we found values on oxides' faces unsound, and stopped counting them). With the guest kept on the wire's face those were 9 of 13 and 9 of 11. Most of the measurements are loose, and a bare face can be far more reactive than a real one.", "doubts": ["The bare oxygen-rich face is far more reactive than a real one, and the lowest way of pairing its oxygens wasn't searched for.", "Some of these results are doubtful; see the notes after them."], "with_the_guest_on_the_face_of_the_wire": {"form": "added, 1.9 Å beyond the outermost plane of the face of Ru", "r²SCAN": {"guest_to_neighbours_A": {"Ru": [2.48, 2.48, 2.48]}, "largest_move_of_the_host_A": 0.04, "guest_Bader_charge_e": -0.49, "change_in_work_function_eV": -0.03, "segregation_energy_eV": -6.38}, "change_in_work_of_separation_eV_per_guest": {"r²SCAN": -2.46, "PBEsol": -2.34, "RPBE": -2.66}, "at_this_coverage": {"r²SCAN": {"J_m2": -0.48, "percent_of_the_clean_work": -11.1}}, "agreement": "The methods agree on the sign. In r²SCAN, PBEsol and RPBE it lowers the work of this parting, which may not be the easiest. They span 0.32 eV, or 12% of the largest."}, "with_the_guest_on_the_face_of_the_other_material": "No value is given. That parting may be the easier one.", "notes_on_the_results": {"doubts": ["So its faces are metastable, and the value of a guest that disturbs them is unsure by up to about 3.3 eV."]}}, "structure": {"about": "The lowest form at the interface, relaxed in r²SCAN, in Å, from the guest outwards. The interface is normal to z.", "cell": [[9.465, 2.342, 0.0], [-6.761, 7.026, 0.0], [0.334, -0.033, 25.426]], "atoms": "Cl 0.00 0.00 0.00; Ru -0.06 1.63 -1.56; Ru 1.46 -0.93 -1.58; Ru -1.53 -0.92 -1.55; O -0.64 -1.35 2.02; O 0.54 2.74 0.10; O -2.67 -1.09 0.22; O 1.87 -0.44 2.17; O 2.69 1.40 0.30; Si -1.86 -2.08 1.24; Si 2.97 0.05 1.12; Si 0.60 -0.99 2.98; O 2.98 -1.17 0.03; O -1.30 2.32 2.09; Ru 2.68 1.44 -1.64; Ru -2.87 1.45 -1.58; Ru -0.05 -3.33 -1.35; Ru -0.05 -0.15 -3.60; O -1.42 -3.33 0.25; Si -0.43 3.42 1.24; O 1.37 -3.44 0.17; O 0.33 0.20 4.05; Ru 1.26 3.74 -1.62; Ru -1.45 3.85 -1.59; Ru 3.99 -0.92 -1.69; Ru 1.29 2.21 -3.66; Ru 2.59 -3.25 -1.64; O -4.30 1.22 0.11; Ru -1.42 2.21 -3.62; Ru -4.08 -0.92 -1.62; O -2.72 -2.58 2.49; O 0.96 -2.36 3.73; Ru -2.69 -3.28 -1.60; Ru 2.65 -0.12 -3.67; Ru -2.75 -0.13 -3.64; Ru 1.28 -2.48 -3.64; Ru -1.39 -2.47 -3.61; O -2.94 0.78 3.46; Si -2.62 2.30 3.02; O 2.02 2.26 3.59; O 0.60 4.07 2.30; O 4.33 0.32 1.90; Si 1.33 1.30 4.71; Si 2.03 3.77 2.98; O -3.88 2.86 2.19; Si -4.98 2.31 1.14; Si 0.16 -3.22 4.84; Ru -5.41 1.38 -1.67; Ru -0.07 1.41 -5.76; Ru -4.11 2.21 -3.67; O -2.47 3.15 4.39; Ru 4.00 -2.49 -3.67; Si -3.59 0.08 4.77; O 5.34 -2.66 0.39; Ru 1.29 -0.92 -5.78; Ru -1.40 -0.92 -5.77; O -1.03 -2.35 5.48; O 0.39 2.15 5.69; O 2.52 0.59 5.55; Si 5.28 -0.07 3.11; O -4.25 -1.30 4.28; O 4.85 -1.49 3.69; O -2.45 -0.18 5.87; Ru 5.39 -0.14 -3.65; Ru 2.65 1.42 -5.79; Ru -2.76 1.42 -5.78; Ru -5.46 -0.15 -3.67; Ru -0.06 -3.27 -5.77; O -6.23 1.65 1.92; Si -1.52 -1.28 6.57; Ru 1.30 3.76 -5.77; Ru -1.41 3.75 -5.77; O 1.25 -3.55 5.96; Ru 4.01 -0.92 -5.77; Ru 2.64 -3.26 -5.78; O 3.56 -1.79 5.93; Ru -4.11 -0.92 -5.78; Ru -2.75 -3.27 -5.77; O -0.29 -0.46 7.20; Si 4.70 -2.43 4.98; O -4.68 1.04 5.50; Si 3.20 -0.39 6.64; Si 0.08 3.38 6.67; Ru -0.06 -0.16 -7.90; Ru 6.70 -2.47 -3.64; Ru -6.82 2.24 -3.62; Ru -5.48 1.42 -5.79; O 2.20 -0.64 7.87; O -3.24 2.67 7.09; Ru 1.29 2.18 -7.91; Ru -1.41 2.18 -7.91; O -2.33 -2.05 7.74; Ru 2.65 -0.17 -7.91; O 1.50 3.88 7.28; Ru -2.76 -0.16 -7.91; Ru 1.29 -2.51 -7.91; Si -4.70 2.24 6.59; Ru -1.41 -2.51 -7.91; Si 0.71 -0.34 8.44; O -0.83 2.95 7.91; O 4.57 0.24 7.24; O -7.23 2.47 4.20; O 6.09 -2.50 5.81; Si -2.32 2.63 8.42; Ru -4.12 2.18 -7.91; Ru 4.00 -2.51 -7.91; O 0.67 1.05 9.26; Ru 5.35 -0.16 -7.91; O -2.43 1.23 9.21; Ru -5.47 -0.16 -7.91; O 0.37 -1.51 9.56; O -5.49 1.89 7.95; Ru -0.08 1.39 -10.04; Ru 1.29 -0.96 -10.03; Si 5.68 0.27 8.42; Ru -1.42 -0.97 -10.04; O -4.07 -0.79 9.36; O 2.77 2.80 9.59; O -0.78 -4.20 9.54; Ru 2.63 1.38 -10.03; Ru -2.77 1.38 -10.04; Ru -0.07 -3.31 -10.04; Ru 6.70 -2.50 -7.91; Ru -6.83 2.18 -7.92; Ru 1.27 3.72 -10.06; Ru -1.41 3.72 -10.05; Ru 3.99 -0.96 -10.04; O 4.10 -3.22 9.52; Ru -4.11 -0.97 -10.05; Ru 2.64 -3.32 -10.05; Ru -2.76 -3.31 -10.06; O 5.64 -1.04 9.42; Si -6.97 1.67 8.52; Ru 0.31 1.28 11.18; Ru -1.02 -1.04 11.21; Ru 1.57 -1.08 11.27; Ru -2.42 1.28 11.19; Ru -5.47 1.38 -10.06; Ru 0.28 -3.37 11.17; Ru 2.96 1.34 11.24; Ru -1.19 3.66 11.20; Ru 1.64 3.62 11.20; Ru -3.80 -0.99 11.25; Ru 4.37 -1.02 11.20; Ru 2.98 -3.38 11.21; Ru -0.07 -0.19 -12.16; Ru 1.27 2.13 -12.17; Ru -5.19 1.28 11.23; Ru -1.42 2.14 -12.20; Ru 2.64 -0.21 -12.18; Ru 1.28 -2.55 -12.15; Ru -2.76 -0.21 -12.17; Ru -1.42 -2.56 -12.20; Ru 3.97 -2.54 -12.17; Ru -4.13 2.13 -12.20; Ru 6.95 -1.03 11.12; Ru 5.35 -0.21 -12.19; Ru -5.48 -0.21 -12.15; Ru -6.84 2.15 -12.19; Ru 6.69 -2.53 -12.21"}, "notes_on_the_results": {"doubts": ["A form that counts at the interface moves three or more of the host's atoms by over 0.6 Å in this narrow cell, so its energy may depend on the coverage. ", "In its lowest form at the interface the two sides have sheared by 0.4 Å, which one atom couldn't do to a wide interface, so its energy depends on the cell's coverage."]}, "run_times": ["relaxations with the learned potential PET-MAD, which propose the guest's sites, 3 runs (96 to 159 atoms): 72 to 1,316 s each on 16 vCPUs (AMD EPYC).", "r²SCAN relaxation, 5 runs (96 to 159 atoms): 108 to 465 s each on 8 vCPUs (AMD EPYC).", "r²SCAN single point, with a search for lower electronic states, in the DFT code, 9 runs (96 to 160 atoms): 428 to 2,834 s each on 16 vCPUs (AMD EPYC, Intel Xeon).", "PBEsol stresses of the perfect crystal, for its lattice, in the DFT code (2 atoms): 13 s on 16 vCPUs (AMD EPYC).", "PBEsol single point, with a search for lower electronic states, in the DFT code, 2 runs (96 atoms): 361 to 427 s each on 8 vCPUs (AMD EPYC).", "RPBE stresses of the perfect crystal, for its lattice, in the DFT code (2 atoms): 13 s on 16 vCPUs (AMD EPYC).", "RPBE single point, with a search for lower electronic states, in the DFT code, 2 runs (96 atoms): 391 to 1,416 s each on 8 vCPUs (AMD EPYC, Intel Xeon).", "r²SCAN relaxation, 13 runs (159 to 160 atoms): 347 to 1,528 s each on 16 vCPUs (AMD EPYC, AMD EPYC 9755, Intel Xeon).", "r²SCAN single point, with a search for lower electronic states, in the DFT code, 2 runs (159 atoms): 54 to 86 s each on one H200.", "PBEsol single point, with a search for lower electronic states, in the DFT code (160 atoms): 551 s on 16 vCPUs (Intel Xeon 6975P-C).", "PBEsol single point, with a search for lower electronic states, in the DFT code, 2 runs (159 atoms): 25 to 33 s each on one H200.", "RPBE single point, with a search for lower electronic states, in the DFT code (160 atoms): 827 s on 16 vCPUs (AMD EPYC 9755).", "RPBE single point, with a search for lower electronic states, in the DFT code, 3 runs (159 to 160 atoms): 30 to 43 s each on one H100.", "r²SCAN relaxation (159 atoms): 20 s on one H200.", "r²SCAN relaxation (160 atoms): 20 s on one H100.", "r²SCAN single point, with a search for lower electronic states, in the DFT code (160 atoms): 82 s on one H100.", "PBEsol single point, with a search for lower electronic states, in the DFT code, 2 runs (160 atoms): 36 s each on one H100.", "RPBE single point, with a search for lower electronic states, in the DFT code (159 atoms): 42 s on one H200."]}